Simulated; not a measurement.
{"formula": "HgCdBr2", "space_group": "R-3m", "property": "relaxed structure and formation energy", "method": {"name": "r²SCAN+rVV10", "program": "our DFT code"}, "notes": ["A learned potential took the relaxation's first steps, and DFT finished it. No distortion of lower symmetry was looked for, except any that an order of spins or orbitals brings, so the crystal may be unstable against one.", "The values with spin–orbit coupling rest on a further run, with no atom moved. All the others leave it out. In our tests on six compounds, our DFT code and VASP differed by 0.01 eV per atom on average in the coupling's effect on the formation energy.", "The hull is built from a list of measured and predicted phases of these elements, in the same method. Most of those were relaxed by a learned potential and then loosely by DFT, which in a few left the potential's cell as it was.", "The formation energy is relative to solid Hg, hcp Cd and solid Br₂.", "Our list of phases has no other structure of this formula, so none was compared.", "The gap of a halide in r²SCAN+rVV10 is typically 25 to 35% too narrow, by our tests."], "structure": {"cell": {"a": 3.922, "c": 27.775}, "sites": [["Hg", "3a", 0, 0, 0], ["Cd", "3b", 0, 0, 0.5], ["Br", "6c", 0, 0, 0.2242]], "relaxed_in": "r²SCAN+rVV10", "before_relaxation": {"source": "a calculated one from the Alexandria database", "space_group": "C2/m", "cell": {"a": 6.986, "b": 4.034, "c": 10.354, "beta": 102.34}, "sites": [["Hg", "2a", 0, 0, 0], ["Cd", "2d", 0, 0.5, 0.5], ["Br", "4i", 0.2162, 0, 0.6568]]}}, "values": {"formation_energy_eV_per_atom": -0.707, "energy_above_hull_meV_per_atom": 80, "cohesive_energy_eV_per_atom": 1.97, "band_gap_eV": 1.85, "gap_is_direct": false, "least_direct_gap_eV": 2.64, "density_g_per_cm3": 6.36, "volume_Å3_per_atom": 30.84, "magnetic_order": "none", "formation_energy_with_spin_orbit_eV_per_atom": -0.681, "band_gap_with_spin_orbit_eV": 1.84, "least_direct_gap_with_spin_orbit_eV": 2.62, "dimensions_of_bonding": 3, "is_polar": false, "nearest_neighbours_Å": {"Cd–Br": 2.77, "Hg–Br": 3.78}, "neighbours": {"Hg": "6 Br at 3.78 Å", "Cd": "6 Br at 2.77 Å [CdBr₆ octahedron]", "Br": "3 Cd at 2.77 Å and 3 Hg at 3.78 Å"}, "shortest_distances_of_other_pairs_Å": {"Hg–Hg": 3.92, "Cd–Cd": 3.92}, "lowest_mixture_of_other_formulas": [{"formula": "CdBr2", "space_group": "P6_3mc", "share_of_atoms": 0.75, "formation_energy_eV_per_atom": -1.048, "structure_is_from": "the Materials Project"}, {"formula": "Hg", "share_of_atoms": 0.25}], "energy_above_that_mixture_meV_per_atom": 80}, "notes_on_the_results": {"notes": ["The crystal's relaxation began in space group C2/m with 4 atoms in the primitive cell, and ended within 0.03 Å of the higher symmetry of space group R-3m.", "Through its 6 Br, Hg shares edges with 6 Hg and 6 Cd, and corners with 6 Cd. Through its 6 Br, Cd shares edges with 6 Hg and 6 Cd, and corners with 6 Hg.", "The crystal's strongest bonds, judged by their lengths, formed layers before its relaxation, and now form a three-dimensional network. A bond that joins them, Hg–Br, has shortened from 4.15 to 3.78 Å.", "No moments survive from a start with parallel spins.", "The band gap is indirect, from a point near k = (0.33, 0.3, 0.37) to the zone-boundary point k = (0, 0, 1.5). The least direct gap lies at the zone-boundary point k = (0.5, 0, 0.5). Here k is in the reciprocal axes of the conventional cell."], "on_the_method": {"known_error": "On compounds with a large volume per atom in our tests, it missed measured formation enthalpies by 0.06 eV per atom and volumes by 1.7% on average. Its competing phases and elements may have used any of our builds. Put on one zero, their energies agreed within 0.13 meV per atom in nine of ten, but about one magnetic run in fifty ended in another state."}}, "run_times": {"relaxation_and_ground_state": ["The learned potential PET-MAD, first guess at the structure, which DFT may not use (4 atoms): 13 s on 4 vCPUs (AMD EPYC).", "Our DFT code, r²SCAN+rVV10 single point, 2 runs (4 atoms): 6 s (50 k-points) and 14 s (72 k-points, spin-polarised) on 4 vCPUs (Intel Xeon).", "Our DFT code, r²SCAN+rVV10 relaxation (4 atoms, 72 k-points, 7 steps): 16 s on 4 vCPUs (Intel Xeon).", "Our DFT code, r²SCAN+rVV10 relaxation (4 atoms, 300 k-points, 4 steps): 11 s on 16 vCPUs (Intel Xeon).", "Our DFT code, r²SCAN+rVV10 single point with band energies, 3 runs (4 atoms, 72 k-points): from 6 s (bands at 15 k-points) to 17 s (bands at 166 k-points) on 4 vCPUs (Intel Xeon), summing to 35 s.", "Our DFT code, r²SCAN+rVV10+SOC single point with band energies (4 atoms, 50 k-points, bands at 11 k-points): 11 s on 4 vCPUs (Intel Xeon).", "Together these used 9.3 vCPU-minutes."]}}